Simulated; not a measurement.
{"formula": "Sb4O5F2", "space_group": "P2_1/c", "property": "Mössbauer parameters", "of": {"nucleus": "121Sb"}, "method": {"name": "r²SCAN+rVV10", "program": "dft", "known_error": "In our tests its isomer shifts missed 16 measured ones by 0.5 mm/s on average, and its quadrupole couplings missed 83 measured ones of various elements, three of them Sb's, by 10% in the median."}, "notes": ["The parameters are for atoms at rest. Velocities are for the γ ray of 37.13 keV. The coupling is eQVzz, for the ground level's tabulated quadrupole moment Q of −543 mb (Stone, IAEA, INDC(NDS)-0833, 2021). A site's number counts its element's sites in the structure's order.", "The isomer shift is against InSb, from the density at the nucleus by a straight line that is fitted to the measured shifts of 16 sites. In our tests that line put InSb itself at +0.47 mm/s, and not at zero. How well it ranks similar crystals hasn't been tested.", "Spin–orbit coupling is left out, which can move the gradients at and beside Sb. In our tests it moved some heavy elements' by next to nothing, and Bi's in Bi₂Se₃ by over half.", "The remaining notes are on the crystal's structure and ground state.", "The gap in r²SCAN+rVV10 is typically 20 to 30% too narrow, by our tests."], "values": {"sites": {"Sb1": {"isomer_shift_mm_per_s": -3.71, "quadrupole_coupling_mm_per_s": 16.79, "Vzz_1e21_V_per_m2": -38.3, "asymmetry": 0.29, "Vzz_axis": "at 46° to its shortest bond (to O)"}, "Sb2": {"isomer_shift_mm_per_s": -4.1, "quadrupole_coupling_mm_per_s": 16.39, "Vzz_1e21_V_per_m2": -37.4, "asymmetry": 0.44, "Vzz_axis": "at 43° to its shortest bond (to O)"}}, "mean_isomer_shift_mm_per_s": -3.9}, "structure": {"cell": {"a": 5.739, "b": 5.067, "c": 13.383, "beta": 95.21}, "sites": [["Sb", "4e", 0.1976, 0.2244, 0.5555], ["Sb", "4e", 0.2431, 0.5843, 0.7981], ["O", "2a", 0, 0, 0], ["O", "4e", 0.0706, 0.0157, 0.4164], ["O", "4e", 0.0987, 0.1795, 0.2051], ["F", "4e", 0.457, 0.212, 0.3616]], "relaxed_in": "r²SCAN+rVV10", "starting_structure": "a calculated one from the Materials Project"}, "ground_state": {"method": "r²SCAN+rVV10", "program": "dft", "energy_above_hull_meV_per_atom": 45, "magnetic_order": "none"}, "notes_on_the_results": {"notes": ["By Löwdin's projections, Sb1's valence shell holds 1.68 s and 1.87 p electrons, of which the p orbital along the axis of Vzz holds 0.85 electrons, and the two across it 0.51 each on average; Sb2's valence shell holds 1.71 s and 1.82 p electrons, of which the p orbital along the axis of Vzz holds 0.82 electrons, and the two across it 0.50 each on average. These counts move charge from anions to cations, so they compare only between sites with like neighbours, and to about 0.03 electron. In our tests such counts followed large changes of a gradient, but not always those of about 10%. In a few test crystals an s electron was worth about −19 mm/s of shift, and a p electron +1.", "The remaining notes are on the crystal's structure and ground state.", "Another structure of this formula, one from the Materials Project in space group Pnma, whose strongest bonds, judged by their lengths, form chains, lies 16 meV per atom below the crystal."]}, "run_times": {"this_property": ["r²SCAN+rVV10 single point with electric field gradients (22 atoms, 100 k-points): 13 s on 16 vCPUs (AMD EPYC).", "r²SCAN+rVV10 single point (22 atoms, 100 k-points): 20 s on 16 vCPUs (AMD EPYC).", "Together these used 8.8 vCPU-minutes."]}}